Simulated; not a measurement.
{"formula": "SrZnTi2O6", "space_group": "C2/c", "property": "surface energy and band edges", "of": {"face": "(0 1 0)", "termination": "Zn, with 2 O at 0.76 Å and Sr at 2.11 Å beneath it as cut"}, "method": {"name": "r²SCAN on a slab, with HSE06 for the band edges that are marked so", "program": "dft", "known_error": "In our tests on ten faces, ionisation energies were on average 0.4 eV off in HSE06 and 0.8 in r²SCAN, and up to 1.1 and 1.7 too low (MgO), and seven faces' affinities 0.3 and 0.4 eV off on average, and up to 0.9 and 1.2; the surface energy is untested."}, "notes": ["The cut isn't flat, but goes round some atoms.", "The cut breaks 7.6 Sr–O (2.53 Å) and 7.6 Zn–O (2.00 Å) bonds per nm², for the two new faces together.", "The slab is bare and stoichiometric. A learned potential (PET-OMat) chose its cut and starting positions, from which r²SCAN relaxed it, with its middle held. A reconstruction may have been missed.", "The remaining notes are on the crystal's structure and ground state.", "In a wide-gap oxide of Ti, V, Nb, Ta, Mo or W, the gap in r²SCAN is typically 0 to 15% below the measured edge of absorption, by our tests."], "values": {"surface_energy_J_per_m2": 0.9, "ionisation_energy_eV": 6.03, "electron_affinity_eV": 2.28, "ionisation_energy_hse06_eV": 6.8, "electron_affinity_hse06_eV": 1.78, "gap_at_face_eV": 3.75, "tensile_surface_stress_averaged_over_directions_N_per_m": -0.2, "outer_atoms_move_out_from_slab_middle_A": {"Zn": -0.75}}, "structure": {"cell": {"a": 9.247, "b": 11.028, "c": 6.262, "beta": 114.74}, "sites": [["Sr", "4e", 0, 0.1061, 0.25], ["Zn", "4e", 0, 0.7973, 0.25], ["Ti", "8f", 0.146, 0.4212, 0.1734], ["O", "8f", 0.0958, 0.2713, 0.06], ["O", "8f", 0.1181, 0.4558, 0.4535], ["O", "8f", 0.1379, 0.0808, 0.6889]], "relaxed_in": "r²SCAN", "starting_structure": "a calculated one from the Alexandria database", "slab": {"atoms": 60, "thickness_A": 16.5, "surface_cell": {"a": 6.26, "b": 8.73, "gamma": 105.9}}}, "ground_state": {"method": "r²SCAN", "program": "dft", "energy_above_hull_meV_per_atom": 69, "magnetic_order": "none"}, "run_times": {"this_property": ["The learned potential PET-OMat, first guess at the structure, which DFT may not use (20 atoms): 11 s on 4 vCPUs (AMD EPYC).", "The learned potential PET-OMat, screening and relaxations of candidate slabs, 3 runs (at most 128 atoms): from 92 s (1 face) to 13 min (14 faces) on 16 vCPUs, summing to 17 min.", "r²SCAN relaxation in a fixed cell, 6 runs (cell with vacuum): from 19 s (40 atoms, 9 k-points, 8 steps) to 71 s (60 atoms, 9 k-points, 7 steps) on 16 vCPUs, summing to 3.6 min.", "r²SCAN single point, 6 runs (cell with vacuum): from 12 s to 22 s (both of those: 40 atoms, 12 k-points) on 16 vCPUs, summing to 95 s.", "r²SCAN single point, 6 runs: from 11 s (20 atoms, 45 k-points) to 45 s (40 atoms, 4 k-points, cell with vacuum) on 4 vCPUs (Intel Xeon), summing to 3.0 min.", "r²SCAN single point with band energies, 3 runs (60 atoms, bands at 20 k-points, cell with vacuum): from 29 s to 50 s (both of those: 12 k-points) on 16 vCPUs, summing to 1.9 min.", "r²SCAN single point with band energies, 2 runs (20 atoms, bands at 1 k-point): 10 s (3×3×3 k-mesh) and 12 s (24 k-points) on 4 vCPUs (Intel Xeon).", "HSE06 single point with band energies (20 atoms, 3×3×3 k-mesh, bands at 4 k-points): 24 s on 16 vCPUs (Intel Xeon).", "HSE06 single point, 3 runs (40 atoms, 4 k-points, cell with vacuum): 29 to 66 s each on 16 vCPUs, summing to 2.3 min.", "Together these used 7.5 vCPU-hours.", "These runs were for 3 cuts of its faces together."]}}